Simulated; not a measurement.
{"series": "the Mo 3d line of Mo that is bonded to eight Mo and one O at an interface, from that of the Mo electrode there, by the stack", "what_changes": "the stack, and the atom's own place and strain", "about": "These values are gathered from the members' own records, and the series may have further members that aren't given here. A pair of members is compared in the methods that have both. The methods disagree on it if two put it in opposite orders, each by more than any stated margin, and it's otherwise too close to tell if one is within that margin. Signs are counted likewise. A percentage is null where the mean size is within the margin. Agreement between methods doesn't show that they're right.", "quantities": [{"quantity": "its shift, in eV", "methods_and_checks": ["XPS binding energies by ΔSCF in VASP 6.6.1, with plane waves to 420 eV and PAW potentials, in the meta-GGA r²SCAN, the meta-GGA LAK and the GGA PBEsol, each self-consistent. A binding energy is the total energy with one core electron taken from one atom, less the ground state's, with the atoms held. The valence electrons relax about the hole. The hole is spherical and has no spin, and the other core electrons are frozen, so there are no multiplets, spin–orbit splittings, satellites or widths. The structures were relaxed beforehand in our DFT code's r²SCAN. The runs have the one k-point (¼, ¼, 0), 0.2 eV of Gaussian smearing and no spin. The electron goes to the Fermi level, so the cell stays neutral. The hole's periodic images are removed by this study's own model of a Gaussian charge between grounded plates, with the oxide's calculated optical permittivity. The metal's electrons screen the hole, partly on its own atom, whose gain is counted in the bands within about 1 eV of the Fermi level. Holes are made only in the metal and within about 5.5 Å of it, since in so small a cell a further one and its images can pull the oxide's conduction band down to the Fermi level. Each binding energy is calculated as a difference from the same line in a gas, and put on an absolute scale by the measured Mo 3d₅/₂ at 233.9 eV in Mo(C₅H₅)₂H₂ (as given in Wiebelhaus, Inorg. Chem.). A shift uses no measured value. Against measurements, this study's HSE06 values (r²SCAN's at metals) were off on average by 0.32 eV (28.4%) in 55 shifts of atoms at interfaces or defects (with the right sign in 50 of the 51 of 0.3 eV or more), 0.33 eV (12.1%) in 16 shifts between layers (with the right sign in 16 of the 16 of 0.3 eV or more) and 0.42 eV (42% of a typical shift of 1 eV) in 38 lines counted from another element's or from a metal's Fermi level. Our marks are 25% with nine right signs in ten for each of the first two groups, and 0.5 eV for the third. By those, the first misses. Without GeO₂'s values, whose miss led us to change Ge's PAW file, the first group was 0.29 eV (26.6%) off, and the first misses. 49 more measured values have no calculated one. A measured peak's assignment to a bonding is itself often inferred, and some were measured on another shell, as Ga's and Ge's 3d. As a test of the frozen core, HSE06's shifts between gas molecules were set against all-electron ΔSCF in PySCF: Mo 3d was, in one shift, 0.33 eV (7%) too large. Each value is one atom's, in one small model, and atoms of one bonding differ by a few tenths of an eV in a glass. The core is frozen but for the hole."], "members": [{"member": "Mo4 in a stack of monoclinic HfO₂(010) between Mo(110) electrodes, in the electrode's outer plane at interface 2", "r²SCAN": -0.19, "LAK": -0.19, "PBEsol": -0.17}, {"member": "Mo67 in a stack of amorphous Al₂O₃ between Mo(110) electrodes with 6.2 more O per nm², in the electrode's outer plane at interface 1", "r²SCAN": 0.0, "LAK": -0.01, "PBEsol": -0.02}, {"member": "Mo7 in a stack of amorphous SiO₂ between Mo(110) electrodes with 1.8 more O per nm², in the electrode's outer plane at interface 2", "r²SCAN": -0.17, "LAK": -0.19, "PBEsol": -0.16}], "agreement": {"margin": 0.1, "all methods": {"on_each_member's_sign": {"agree": 2, "disagree": 0, "too_close_to_tell": 1}, "on_each_pair's_order": {"agree": 2, "disagree": 0, "too_close_to_tell": 1}}, "LAK against r²SCAN": {"on_each_member's_sign": {"agree": 2, "disagree": 0, "too_close_to_tell": 1}, "on_each_pair's_order": {"agree": 2, "disagree": 0, "too_close_to_tell": 1}, "mean_difference": -0.01, "mean_absolute_difference_as_percent_of_the_mean_size": 8.3, "mean_absolute_difference_in_changes_between_members_as_percent_of_their_mean_size": 10.5}, "PBEsol against r²SCAN": {"on_each_member's_sign": {"agree": 2, "disagree": 0, "too_close_to_tell": 1}, "on_each_pair's_order": {"agree": 2, "disagree": 0, "too_close_to_tell": 1}, "mean_difference": 0.00333, "mean_absolute_difference_as_percent_of_the_mean_size": 13.9, "mean_absolute_difference_in_changes_between_members_as_percent_of_their_mean_size": 21.1}}}]}